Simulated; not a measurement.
{"formula": "Sr2MgSb2", "space_group": "Cmc2_1", "property": "spin–orbit splittings at the band edges", "method": {"name": "r²SCAN with spin–orbit coupling", "program": "dft", "known_error": "In our tests on 11 semiconductors with no atom heavier than tellurium, r²SCAN's split-off energies were typically 5% under the measured ones (in Carrier and Wei, arXiv:cond-mat/0403409), while its gaps are usually too narrow, and its spin splittings have had only one test against measurement (Sakano et al., arXiv:1205.3005)."}, "notes": ["The bands, and so the gap, were made self-consistent with spin–orbit coupling, with no atom moved.", "Coordinates of k are in the reciprocal axes of the conventional cell.", "The remaining notes are on the crystal's structure and ground state.", "Without spin–orbit coupling, a narrow gap in r²SCAN+rVV10 of a compound of Sb, Te, Hg or Tl can be too wide as well as too narrow.", "With spin–orbit coupling a gap in r²SCAN+rVV10 is usually too narrow, so it needn't be nearer the real one than the gap without."], "values": {"r²SCAN_gap_without_the_coupling_eV": 1.2, "r²SCAN_gap_with_the_coupling_eV": 1.03, "valence_top_at": "near k = (0.03, 0.08, 0)", "conduction_bottom_at": "zone-boundary point k = (0, 1, 0)", "valence_spin_splitting_meV": 50, "conduction_spin_splitting_meV": 0, "conduction_spin_splitting_coefficient_α_eV_Å": 0.11}, "structure": {"cell": {"a": 4.766, "b": 17.834, "c": 7.938}, "sites": [["Sr", "4a", 0, 0.0293, 0], ["Sr", "4a", 0, 0.2027, 0.3264], ["Mg", "4a", 0, 0.4051, 0.1545], ["Sb", "4a", 0, 0.1713, 0.7423], ["Sb", "4a", 0, 0.4364, 0.7891]], "relaxed_in": "r²SCAN+rVV10", "starting_structure": "a calculated one, made by putting other elements into a structure from the Materials Project or the Crystallography Open Database and relaxing it with the learned potential PET-OMat"}, "ground_state": {"method": "r²SCAN+rVV10", "program": "dft", "energy_above_hull_meV_per_atom": 0, "magnetic_order": "none"}, "notes_on_the_results": {"notes": ["Without the coupling, neither edge is a threefold level that lies clear of the other bands, so no split-off energy is given.", "Spins at the valence edge: the band's two branches lie 50 meV apart. The edge lies 0.047 Å⁻¹ from Γ, where time reversal makes them meet, and 14 meV higher than the band there. At Γ another level lies only 15 meV away, so no one linear coefficient describes it. In the directions that were tried, a step of 0.004 Å⁻¹ parts the two levels nearest the gap as an α of up to 0.66 eV Å would, which doesn't count.", "Spins at the conduction edge: the band's two branches lie within 1 meV of each other. Near the zone-boundary point k = (0, 1, 0) they part by 2αk, with a linear coefficient α of 0.11 eV Å along [1 0 0] and next to nothing across it. The spins keep mostly to one axis, along [0 1 0]. Their component along it makes up 99% of their squared length, with each direction of k weighted by its splitting squared. Rashba's pattern makes up 61% of the spins' squared length, with the same weights."]}, "run_times": {"this_property": ["r²SCAN single point, 2 runs (10 atoms): 13 s (36 k-points) and 25 s (144 k-points) on 4 vCPUs (AMD EPYC).", "r²SCAN single point with band energies, 3 runs (10 atoms, 36 k-points): from 17 s (bands at 11 k-points) to 43 s (bands at 62 k-points) on 4 vCPUs (AMD EPYC), summing to 80 s.", "r²SCAN+SOC single point with band energies (10 atoms, 36 k-points, with a search for the band edges over many further k-points): 53 s on 16 vCPUs (AMD EPYC).", "Together these used 22 vCPU-minutes."]}}